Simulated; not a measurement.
{"formula": "CdScNpO6", "space_group": "P-31c", "property": "refractive index and optical absorption", "method": {"name": "r²SCAN by independent particles, moved to HSE06's gap, without excitons, local fields, phonons or spin–orbit coupling", "program": "dft", "known_error": "In our tests on 54 crystals with direct gaps over 1.2 eV, it missed the refractive index measured below the gap by 3% on average, while Abbe numbers were about a quarter too high, and absorption near the edge was often only half the measured."}, "notes": ["The onsets share the error of HSE06's gap. In our three tests on gaps that end in an empty f level, HSE06 without spin–orbit coupling lay 0 to 1.1 eV above the measured optical gap.", "The remaining notes are on the crystal's structure and ground state.", "Where empty 5f levels set the gap, that in r²SCAN can be far narrower than a hybrid functional's, and we haven't tested it against measurement.", "With spin–orbit coupling a gap in r²SCAN is usually too narrow, so it needn't be nearer the real one than the gap without."], "caution": "Some of these results are doubtful; see the notes after them.", "values": {"refractive_index_at_long_wavelengths": 2.18, "electronic_permittivity": 4.74, "refractive_index_at_589_nm": 2.27, "refractive_index_at_589_nm_by_polarisation": {"across c": 2.34, "along c": 2.13}, "birefringence_at_long_wavelengths": 0.189, "birefringence_at_589_nm": 0.209, "abbe_number": 15, "onset_of_direct_absorption_at_1_per_μm_eV": 2.94, "onset_above_band_gap_eV": 0.05, "onset_of_direct_absorption_at_10_per_μm_eV": 3.97, "direct_absorption_at_589_nm_per_μm": 0, "efficiency_of_an_ideal_solar_cell_0.5_μm_thick_by_direct_absorption_percent": 4.9}, "structure": {"cell": {"a": 5.508, "c": 9.25}, "sites": [["Cd", "2b", 0, 0, 0], ["Sc", "2c", "1/3", "2/3", 0.25], ["Np", "2d", "2/3", "1/3", 0.25], ["O", "12i", 0.0123, 0.3635, 0.6374]], "relaxed_in": "r²SCAN", "starting_structure": "a calculated one from the Alexandria database"}, "ground_state": {"method": "r²SCAN", "program": "dft", "energy_above_hull_meV_per_atom": 77, "magnetic_order": "none"}, "notes_on_the_results": {"notes": ["Every transition is moved up by 1.66 eV, which makes the least direct gap 2.93 eV, as in HSE06. The band gap in HSE06 is 2.89 eV, and without phonons nothing is absorbed between the two.", "The transition across r²SCAN's least direct gap, at M, is weak: its Kane energy 2|p|²/m is 0.02 eV, as a mean over polarisations (0.03 across c and 0.00 along c). No transition at that point up to 3.0 eV higher has a mean Kane energy of 1 eV.", "The polarisations' onsets lie close together: their spread, from where one reaches 1 per μm to where all do, is 0.05 eV.", "Up to 10 eV, the mean ε₂, smoothed by 0.1 eV, has peaks of 0.51 at 3.1 eV, 3.9 at 5.1 eV, 6.7 at 7.1 eV and 5.7 at 8.5 eV.", "Sunlight (AM1.5G) offers 2.5 mA/cm² above the band gap of 2.89 eV, of which a film 500 nm thick on a mirror, with no reflection at its front, absorbs 2.1. With only the radiative loss of a perfect absorber with that gap, a film's efficiency would be 4.9%. That is as uncertain as the absorption near the edge.", "The shift exceeds the gap that it corrects, so the strength of the absorption near the edge is uncertain. With an empty 5f shell, the real absorption can begin far under HSE06's gap. UO₃'s begins about 1 eV under it (Wei et al., Chem. Sci. 16, 6744, 2025), and uranyl salts absorb from 2.5 eV (Skrodzki et al., Sci. Rep. 8, 11629, 2018), though our HSE06 gives UO₂F₂ a gap of 5.0 eV. If p, d or f levels of Np form a band edge, spin–orbit coupling mixes them, which can brighten a weak or forbidden transition, though not one that parity forbids. r²SCAN misplaces the f levels of Np, so the transitions from or to them are unreliable.", "Spin–orbit coupling, which is left out, narrows the least direct gap by 0.26 eV, and may move the onsets by as much. The Abbe number would be lower, with the edge so near to blue light. A solar cell's efficiency could be far from this one."]}, "run_times": {"this_property": ["HSE06 single point with band energies (18 atoms, 75 k-points, bands at 3 k-points): 1.9 min on 16 vCPUs (Intel Xeon).", "r²SCAN single point with independent-particle optics, 2 runs (18 atoms, 75 k-points): 27 s (1 k-point for the optics, 58 empty bands) and 7.5 min (87 empty bands, k·p interpolation between the k-points) on 4 vCPUs (Intel Xeon).", "Together these used 62 vCPU-minutes."]}}